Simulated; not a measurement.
{"formula": "Cs3LaSb2Te6", "space_group": "C2/m", "property": "orbital make-up of the electronic states", "method": {"name": "r²SCAN+rVV10, with Löwdin's projections of the states", "program": "our DFT code", "known_error": "In our tests on 61 crystals, our DFT code and VASP agreed within 0.05 eV on a centre and 1 point on a share nine times in ten, but another choice of orbitals often changes a share by 10 to 60% of itself, and typically moves a centre by 0.1 eV, or by 0.3 for an early metal's d and 0.7 for a metal's p."}, "notes": ["Our DFT code projects the states on free atoms' orbitals, made orthogonal by Löwdin's method, and our own script averages over energy, so counts and shares are approximate.", "A shell's centre is the mean energy of the middle 80% of its filled states, over all its element's atoms, and its marks are the means around their 10% and 90% points. Its count includes its share of the bonds, so a formally empty shell has one too.", "Energies are from the valence-band top, and states are counted down to −12 eV, or −17 for Cs 5p, La 5d, Sb 5s, Sb 5p, Te 5s and Te 5p. A shell may have gaps between its marks, so its centre is a mean and needn't be a level. Weight in a distant band can pull a mark far out, and the centre too.", "The shares of the highest filled and the lowest empty state are means over any states that are degenerate with them. Those within 0.3 eV can differ, since a flatter band nearby can outweigh that state.", "The rest of the states lies in shells that aren't named, such as most elements' outer s, or in no orbital, as between the atoms. Most metals' empty p shells aren't projected on, so their neighbours' counts and shares take in part of that weight.", "The empty d shell of Cs isn't projected on, so the other atoms' shares take in part of that weight.", "The d shell of La is wide enough to take in part of the neighbours' states, so its weight in the filled states can be too high.", "The f shell of La is empty in the free atom, so its count is mixed in from other states, and its weight in the filled states depends much on the projection.", "r²SCAN puts the empty f levels of La too low, so their share of the lowest empty states can be too high.", "These states are calculated without spin–orbit coupling, which would split Cs 5p, Sb 5p and Te 5p.", "The remaining notes are on the crystal's structure and ground state.", "The gap in r²SCAN+rVV10 is typically 20 to 30% too narrow, by our tests.", "With spin–orbit coupling a gap in r²SCAN+rVV10 is usually too narrow, so it needn't be nearer the real one than the gap without."], "structure": {"cell": {"a": 7.946, "b": 13.761, "c": 9.244, "beta": 106.68}, "sites": [["Cs", "2a", 0, 0, 0], ["Cs", "4g", 0, 0.338, 0], ["La", "2d", 0, 0.5, 0.5], ["Sb", "4h", 0, 0.1671, 0.5], ["Te", "4i", 0.2173, 0, 0.6907], ["Te", "8j", 0.2378, 0.3269, 0.6931]], "relaxed_in": "r²SCAN+rVV10", "starting_structure": "a calculated one from the Alexandria database"}, "values": {"filled_shells": {"Cs 5p": {"electrons_per_atom": 6.0, "centre_eV": -8.73, "lower_mark_eV": -9.1, "upper_mark_eV": -8.5}, "La 5d": {"electrons_per_atom": 1.8, "centre_eV": null, "lower_mark_eV": null, "upper_mark_eV": -0.4}, "La 4f": {"electrons_per_atom": 0.2, "centre_eV": -0.78, "lower_mark_eV": -3.3, "upper_mark_eV": -0.2}, "Sb 5s": {"electrons_per_atom": 2.0, "centre_eV": -8.15, "lower_mark_eV": -11.3, "upper_mark_eV": -1.1}, "Sb 5p": {"electrons_per_atom": 2.6, "centre_eV": null, "lower_mark_eV": null, "upper_mark_eV": -2.0}, "Te 5s": {"electrons_per_atom": 1.8, "centre_eV": -10.11, "lower_mark_eV": -11.2, "upper_mark_eV": -7.7}, "Te 5p": {"electrons_per_atom": 4.7, "centre_eV": -1.46, "lower_mark_eV": -3.7, "upper_mark_eV": -0.4}}, "shares_within_0.3_eV_of_the_valence_band_top_percent": {"Te 5p": 77, "Sb 5s": 13, "La 5d": 4, "La 4f": 1, "Sb 5p": 1, "the rest": 4}, "shares_within_0.3_eV_of_the_conduction_band_bottom_percent": {"Sb 5p": 46, "Te 5p": 22, "La 5d": 11, "Te 5s": 6, "La 4f": 3, "the rest": 12}, "shares_of_the_highest_filled_state_percent": {"Te 5p": 80, "Sb 5s": 15, "La 4f": 2, "the rest": 3}, "shares_of_the_lowest_empty_state_percent": {"Sb 5p": 48, "Te 5p": 23, "Te 5s": 10, "La 4f": 2, "the rest": 16}}, "ground_state": {"method": "r²SCAN+rVV10", "program": "our DFT code", "energy_above_hull_meV_per_atom": 25, "magnetic_order": "none"}, "notes_on_the_results": {"notes": ["Part of La 5d lies far down, among the s bands, which pull its lower mark down to −9.0 eV, and can pull its centre too, which comes out at −2.15 eV, so neither is given as a value.", "Part of Sb 5p lies far down, among the s bands, which pull its lower mark down to −8.2 eV, and can pull its centre too, which comes out at −3.26 eV, so neither is given as a value.", "The highest energy at which Cs 5p holds most of the states is −8.40 eV, with no empty range between that and the next filled states."]}, "run_times": {"this_property": ["Our DFT code, r²SCAN+rVV10 single point with density of states (12 atoms, 48 k-points, 567-point k-mesh for the density of states): 2.1 min on 16 vCPUs (Intel Xeon)."]}}